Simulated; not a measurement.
{"formula": "Ag2BiO3", "space_group": "Pnn2", "property": "piezoelectric response", "method": {"name": "r²SCAN, from the Berry phases and stresses of strained cells, the Born charges and the vibrations at Γ, at 0 K", "program": "dft", "known_error": "In our tests of r²SCAN on three crystals like wurtzite, d₃₃ was 2 to 20% from the measured one, and a soft crystal's coefficients, or those whose electrons' and atoms' parts largely cancel, can be much further off."}, "notes": ["The coefficients are the independent ones of one domain, in Voigt's notation, with x along a and y in the plane of a and b. e is for a held strain, and d for a free crystal. Both change sign in the inverted crystal.", "The values leave out spin–orbit coupling.", "The remaining notes are on the crystal's structure and ground state.", "r²SCAN puts Cu's and Ag's filled d levels too high, so such a compound's gap is typically 0.8 to 1.5 eV too narrow, and can close."], "caution": "Some of these results are doubtful; see the notes after them.", "structure": {"cell": {"a": 6.041, "b": 6.302, "c": 9.595}, "sites": [["Ag", "4c", 0.0278, 0.2532, 0], ["Ag", "4c", 0.2467, 0.0011, 0.2569], ["Bi", "2a", 0, 0, 0.6459], ["Bi", "2b", 0, 0.5, 0.3554], ["O", "4c", 0.1085, 0.7139, 0.5075], ["O", "4c", 0.1738, 0.6844, 0.1968], ["O", "4c", 0.1969, 0.8214, 0.8186]], "relaxed_in": "r²SCAN", "starting_structure": "a measured one from the Crystallography Open Database"}, "values": {"largest_longitudinal_e_C_per_m2": 1.56, "largest_longitudinal_d_pC_per_N": null, "largest_shear_d_pC_per_N": null, "size_of_hydrostatic_d_pC_per_N": 10.3, "largest_longitudinal_g_mV_m_per_N": null, "largest_thickness_coupling_k2_percent": 9.3, "largest_shear_thickness_coupling_k2_percent": null, "largest_clamped_film_e31f_C_per_m2": null, "largest_harvesting_figure_GPa": null, "e_C_per_m2": {"e15": -0.45, "e24": 0.34, "e31": 0.39, "e32": 0.14, "e33": 1.56}, "d_pC_per_N": null, "elastic_constants_GPa": {"C11": 138, "C12": 106, "C13": 86.4, "C22": 180, "C23": 98.7, "C33": 116, "C44": 18.9, "C55": 1.7, "C66": 19.4}}, "ground_state": {"method": "r²SCAN", "program": "dft", "energy_above_hull_meV_per_atom": 0, "magnetic_order": "none"}, "notes_on_the_results": {"notes": ["Strain coefficients, for a free crystal, as calculated but too unsure to count: d₁₅ = −270, d₂₄ = 17.9, d₃₁ = −5.9, d₃₂ = −10.2 and d₃₃ = 26.4 pC/N.", "The longitudinal e is largest in size along c, at +1.56 C/m². Of that, −0.09 comes from the electrons with the atoms held, and +1.65 from the atoms' shifts.", "A plate's most nearly longitudinal thickness vibration has a coupling k² of up to 9.3%, with the plate's normal along c. Along it, the static permittivity with the cell held is 22.9, and the stiffness against stretching is 116 GPa. A shear thickness vibration's k² is too unsure to count as a result, since a small error in the forces would change it by more than a quarter.", "A clamped film's transverse coefficient e₃₁,f is too unsure to count as a result, since a small error in the forces would change it by more than a quarter.", "The strain coefficients d are too unsure to count one by one, since together they would change by more than a quarter with C₁₁, C₂₂, … C₆₆ each 1 GPa stiffer and the vibrations stiffer by their likely error. Most of that change comes from the elastic constants. So stiffened, the largest longitudinal d would be 27.3 pC/N, a plate's largest voltage coefficient g would be 130 mV m/N and the largest shear coefficient would be 74.9 pC/N. The hydrostatic coefficient, which is the polarisation that an equal pressure on all sides gives, is less sensitive, and is 10.3 pC/N in size. For a field along the polar axis, in whichever sense gives the larger result, the least of the three principal strain coefficients is −10.2 pC/N.", "Those oversensitive figures came out as follows: the shear k² 41.3%, e₃₁,f 1.53 C/m², e₃₁,f²/ε 10.9 GPa, the largest longitudinal d 101.4 pC/N, a plate's largest g 365.7 mV m/N and the largest shear coefficient 269.9 pC/N."]}, "run_times": {"this_property": ["r²SCAN DFPT Γ-point phonons, permittivity and Born charges with their ground state (24 atoms, 72 k-points, further k-points of its own for the field's response): 3.7 min on 16 vCPUs (AMD EPYC).", "r²SCAN single point with Berry-phase polarisation, 7 runs (24 atoms, 280 k-points): 29 to 70 s each on 16 vCPUs, summing to 6.4 min.", "Together these used 2.7 vCPU-hours."]}}